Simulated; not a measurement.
{"formula": "LaMg", "space_group": "Pm-3m", "property": "relaxed structure and ground state", "method": {"name": "MS2", "program": "VASP 6.6.1", "in_general": "The crystal is relaxed with density functional theory in VASP, a plane-wave PAW code, using MS2, a meta-GGA functional, with spin. DFT starts from a learned potential's guess (PET-MAD or PET-OMat) where that lies near the starting structure, and from the starting structure too where the guess goes far. A few collinear magnetic orders are tried wherever a moment survives, and the relaxation keeps the starting symmetry unless such an order lowers it. All this is at 0 K, for perfectly ordered crystals, without zero-point energy, spin–orbit coupling, a Hubbard U or long-range dispersion forces. VASP gives the energies, forces and stresses, and our own optimiser moves the atoms and the cell, with the stress corrected for the finite cutoff. In our tests, runs on one structure settled in states up to 0.17 eV per atom apart, and volumes were up to 8% too small."}, "values": {"volume_Å3_per_atom": 30.46, "density_g_per_cm3": 4.45, "formation_energy_eV_per_atom": -0.129, "band_gap_eV": 0.0, "magnetic_order": "none"}, "structure": {"cell": {"a": 3.935}, "sites": [["La", "1a", 0, 0, 0], ["Mg", "1b", 0.5, 0.5, 0.5]], "relaxed_in": "MS2", "starting_structure": "a measured one from the Crystallography Open Database", "before_relaxation": {"space_group": "Pm-3m", "cell": {"a": 3.97}, "sites": [["La", "1a", 0, 0, 0], ["Mg", "1b", 0.5, 0.5, 0.5]]}}, "measured": ["Measured at an unlisted temperature: a = 3.970 Å (Iandelli and Palenzona, Journal of the Less-Common Metals 9, 1, 1965; COD 1523871). The relaxed volume is 2.6% smaller."], "notes_on_the_results": {"notes": ["Relaxed LaMg: space group Pm-3m, 2 atoms in the primitive cell, 30.46 Å³ per atom, 4.45 g/cm³", "Neighbours: La has 8 Mg at 3.41 Å and 6 La at 3.93 Å. Mg has 8 La at 3.41 Å [cube]. The shortest Mg–Mg distance is 3.93 Å.", "Formation energy: −0.129 eV per atom, from double hcp La (space group P6_3/mmc) and hcp Mg (space group P6_3/mmc).", "Magnetism: no moments. No lower state came from starting with parallel spins.", "Band gap (MS2): none, so it is a metal. The density of states at the Fermi level, averaged over about 0.1 eV, is 1.03 per eV per atom."]}, "run_times": {"this_calculation": ["VASP, MS2 single point, 3 runs (2 atoms, light settings): from 13 s (686 k-points) to 74 s (686 k-points, spin-polarised) on 4 vCPUs (AMD EPYC), summing to 2.1 min.", "The learned potential PET-OMat, finite-difference Hessian to precondition DFT's relaxation, 2 runs (2 atoms): 9 to 18 s each on 4 vCPUs (AMD EPYC).", "VASP, MS2 relaxation, 2 runs (2 atoms, 3 steps): 42 s (686 k-points) and 67 s (2,048 k-points) on 4 vCPUs (AMD EPYC).", "VASP, MS2 single point with band energies (2 atoms, 686 k-points, bands at 85 k-points): 56 s on 4 vCPUs (Intel Xeon).", "Together these used 21 vCPU-minutes."]}}